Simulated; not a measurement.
{"formula": "Ag2PdP2O7", "space_group": "C2/c", "property": "electronic permittivity and Born charges", "method": {"name": "HSE06 perturbation theory, with the ions held, on the structure from r²SCAN", "program": "dft", "known_error": "In our tests of HSE06 on 19 crystals without moments, the electronic permittivity was typically 2% from the measured one, and at worst 35% too low."}, "notes": ["The indices and the reflectance, at normal incidence, hold well below the gap and above the vibrations, and the polarisability is by Clausius and Mossotti's relation. A single permittivity is a mean over directions, and the single index and the reflectance follow from the mean electronic permittivity. The principal indices are listed lowest first, and the birefringence is their spread.", "Tensors have x along a and y in the plane of a and b, and a Born tensor is that of the atom at its site's listed position, with a row for each direction of the field. An element's sites are numbered in the structure's order.", "The structure's stability wasn't tested in HSE06.", "The remaining notes are on the crystal's structure and ground state.", "r²SCAN puts Cu's and Ag's filled d levels too high, so such a compound's gap is typically 0.8 to 1.5 eV too narrow, and can close."], "values": {"electronic_permittivity": 3.27, "refractive_index": 1.81, "principal_refractive_indices": [1.792, 1.795, 1.838], "birefringence": 0.046, "reflectance_below_the_gap": 0.083, "electronic_polarisability_Å3_per_formula_unit": 17.1, "electronic_permittivity_tensor": [[3.32, 0, 0.08], [0, 3.22, 0], [0.08, 0, 3.26]], "born_charges_e": [{"site": "Ag", "mean": 1.41, "tensor": [[1.55, -0.07, 0.1], [-0.06, 1.14, -0.03], [0.09, -0.05, 1.55]]}, {"site": "Pd", "mean": 1.71, "tensor": [[1.83, 0.62, 0.22], [0.58, 1.71, -0.95], [0.22, -1.05, 1.58]]}, {"site": "P", "mean": 3.73, "tensor": [[3.69, 0.28, -0.39], [0.24, 3.42, 0.18], [-0.38, 0.17, 4.08]]}, {"site": "O1", "mean": -1.73, "tensor": [[-2.39, 0, -0.75], [0, -1.24, 0], [-0.77, 0, -1.55]]}, {"site": "O2", "mean": -1.68, "tensor": [[-1.82, -0.82, 0.48], [-0.84, -1.45, 0.46], [0.43, 0.58, -1.76]]}, {"site": "O3", "mean": -1.69, "tensor": [[-1.4, 0.11, 0.13], [0.01, -1.49, -0.93], [0.23, -0.98, -2.17]]}, {"site": "O4", "mean": -1.77, "tensor": [[-1.74, 0.77, -0.05], [0.71, -1.87, 0.43], [-0.09, 0.46, -1.71]]}]}, "structure": {"cell": {"a": 16.272, "b": 5.554, "c": 8.56, "beta": 120.67}, "sites": [["Ag", "8f", 0.2435, 0.2056, 0.291], ["Pd", "4a", 0, 0, 0], ["P", "8f", 0.1023, 0.3429, 0.849], ["O", "4e", 0, 0.5245, 0.25], ["O", "8f", 0.1061, 0.1908, 0.003], ["O", "8f", 0.1068, 0.1918, 0.7028], ["O", "8f", 0.1792, 0.4692, 0.424]], "relaxed_in": "r²SCAN", "starting_structure": "a measured one from the Crystallography Open Database"}, "ground_state": {"method": "r²SCAN", "program": "dft", "energy_above_hull_meV_per_atom": 0, "magnetic_order": "none"}, "run_times": {"this_property": ["HSE06 single point (24 atoms, 16 k-points): 24 s on 16 vCPUs (AMD EPYC).", "HSE06 DFPT permittivity and Born charges with their ground state (24 atoms, 16 k-points): 11 min on 16 vCPUs (AMD EPYC).", "Together these used 3.0 vCPU-hours."]}}